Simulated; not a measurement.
{"formula": "C16H15NOS", "space_group": "P1", "property": "effective masses", "method": {"name": "r²SCAN+rVV10 without spin–orbit coupling or phonons, as the bare bands' conductivity masses, averaged over each edge's carriers at 300 K", "program": "The DFT code and BoltzTraP2 26.3.1"}, "notes": ["A carrier's mass is the harmonic mean over directions.", "The distance to the next band is the least at one k-point, among the states within 0.1 eV of the edge.", "A density-of-states mass gives the effective density of states at 300 K, and can lie under the conductivity mass where a band isn't parabolic.", "Values are capped at 50 mₑ. A heavier mass is only rough, and the interpolation's noise can make it far too light.", "Coordinates of k are in the reciprocal axes of the conventional cell.", "The remaining notes are on the crystal's structure and ground state.", "In a crystal of molecules, the gap in r²SCAN+rVV10 was typically 35 to 45% narrower than by G₀W₀ in our tests."], "caution": "Some of these results are doubtful; see the notes after them.", "structure": {"cell": {"a": 6.088, "b": 6.659, "c": 8.44, "alpha": 103, "beta": 94.94, "gamma": 109.94}, "sites": [["C", "1a", 0, 0, 0], ["C", "1a", 0.0222, 0.5587, 0.3701], ["C", "1a", 0.1121, 0.7506, 0.1091], ["C", "1a", 0.1406, 0.8754, 0.9877], ["C", "1a", 0.1866, 0.5207, 0.2728], ["C", "1a", 0.2305, 0.6132, 0.1421], ["C", "1a", 0.283, 0.2179, 0.6227], ["C", "1a", 0.2935, 0.859, 0.869], ["C", "1a", 0.3895, -0.0017, 0.7779], ["C", "1a", 0.454, 0.1849, 0.5026], ["C", "1a", 0.5509, 0.9526, 0.6663], ["C", "1a", 0.6041, 0.3829, 0.8556], ["C", "1a", 0.6578, 0.147, 0.5963], ["C", "1a", 0.7853, 0.3547, 0.7424], ["C", "1a", 0.8983, 0.6898, 0.3387], ["C", "1a", 0.9469, 0.7862, 0.2088], ["H", "1a", 0.1067, 0.0885, 0.578], ["H", "1a", 0.2801, 0.4168, 0.2998], ["H", "1a", 0.2679, 0.3795, 0.6355], ["H", "1a", 0.3445, 0.7152, 0.8508], ["H", "1a", 0.357, 0.5808, 0.0673], ["H", "1a", 0.3618, 0.0447, 0.3945], ["H", "1a", 0.5311, 0.3327, 0.4595], ["H", "1a", 0.5882, 0.5435, 0.8649], ["H", "1a", 0.6595, 0.3755, 0.9801], ["H", "1a", 0.7781, 0.1133, 0.5149], ["H", "1a", 0.7726, 0.7197, 0.4158], ["H", "1a", 0.851, 0.4995, 0.6945], ["H", "1a", 0.9392, 0.3423, 0.8103], ["H", "1a", 0.9916, 0.4844, 0.4718], ["H", "1a", 0.9894, 0.1082, 0.9244], ["O", "1a", 0.5947, 0.7826, 0.6358], ["N", "1a", 0.3653, 0.2082, 0.7899], ["S", "1a", 0.8294, 0.9678, 0.1502]], "relaxed_in": "r²SCAN+rVV10", "starting_structure": "a measured one from the Crystallography Open Database"}, "values": {"electron_mass_mₑ": 3.5, "electron_masses_by_direction_mₑ": {"at 5° from b": 2.0, "at 12° from the normal to the bc plane": 2.9, "normal to the ab plane": "over 50"}, "electron_density_of_states_mass_mₑ": 5.1, "effective_density_of_conduction_states_at_300_K_per_cm3": 2.9e+20, "conduction_bottom_at": "zone-boundary point k = (0.5, −0.5, 0.5)", "distance_to_the_next_conduction_band_eV": 1.19, "hole_mass_mₑ": 11, "hole_masses_by_direction_mₑ": {"at 15° from a": 5.4, "at 8° from [01−1]": 14, "at 21° from [111]": 44}, "hole_density_of_states_mass_mₑ": 7.6, "effective_density_of_valence_states_at_300_K_per_cm3": 5.2e+20, "valence_top_at": "zone-boundary point k = (0, 0.5, −0.5)", "distance_to_the_next_valence_band_eV": 0.21}, "ground_state": {"method": "r²SCAN+rVV10", "program": "dft", "energy_above_hull_meV_per_atom": 196, "magnetic_order": "none"}, "notes_on_the_results": {"notes": ["Electrons, whose edge lies at the zone-boundary point k = (0.5, −0.5, 0.5): 1.96 mₑ at 5° from b, 2.89 at 12° from the normal to the bc plane and 170 normal to the ab plane, with a harmonic mean of 3.48. Their density-of-states mass, with all bands and valleys, is 5.11 mₑ. At the edge's own wavevector, the next band lies 1.30 eV higher. Among the states within 0.1 eV of the edge, that vertical distance falls to about 1.19 eV.", "HSE06 puts the conduction bottom at zone-boundary point k = (0.5, −0.5, 0), so the electrons' masses may differ from these."], "on_the_method": {"known_error": "We have no test on crystals of molecules or on bands as narrow as its electrons' and holes', whose masses depend strongly on the functional, and whose real carriers often hop as small polarons."}}, "run_times": {"this_property": ["r²SCAN+rVV10 single point with band energies, 5 runs (34 atoms, 48 k-points): from 10 s (bands at 1 k-point) to 29 s (bands at 320 k-points) on 16 vCPUs (AMD EPYC), summing to 1.8 min.", "BoltzTraP2, band interpolation and Boltzmann transport (34 atoms, 3 bands, 355 irreducible k-points): 3 s on 4 vCPUs (AMD EPYC).", "Together these used 28 vCPU-minutes."]}}